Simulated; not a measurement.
{"formula": "Ca2AcNbN4", "space_group": "Pmn2_1", "property": "band gap", "method": {"name": "HSE06, without phonons or spin–orbit coupling, but for the values that name the coupling", "program": "dft", "known_error": "In our tests on 150 semiconductors to which it gave 1 to 4 eV, HSE06 missed the measured gap by 0.3 eV on average, and was up to about 1 eV too narrow in ionic ones."}, "notes": ["The change that spin–orbit coupling makes to the gap is from HSE06 made self-consistent with it.", "In our tests on 16 gaps under 4 eV, HSE06 with the coupling was 0.2 eV narrower than measured on average, and it can be 1 eV narrower in an ionic crystal.", "Coordinates of k are in the reciprocal axes of the conventional cell."], "values": {"band_gap_eV": 3.01, "gap_type": "indirect", "valence_top_at": "zone-boundary point k = (0, 0.5, 0)", "conduction_bottom_at": "Γ", "least_direct_gap_eV": 3.12, "least_direct_gap_at": "Γ", "band_gap_with_spin_orbit_eV": 2.94, "least_direct_gap_with_spin_orbit_eV": 3.03}, "structure": {"cell": {"a": 7.766, "b": 6.732, "c": 5.607}, "sites": [["Ca", "4b", 0.247, 0.1638, 0], ["Ac", "2a", 0, 0.3532, 0.4949], ["Nb", "2a", 0, 0.6872, 0.0223], ["N", "2a", 0, 0.3951, 0.9676], ["N", "2a", 0, 0.6978, 0.3653], ["N", "4b", 0.2145, 0.8199, 0.9238]], "relaxed_in": "r²SCAN", "starting_structure": "a calculated one from the Alexandria database"}, "ground_state": {"method": "r²SCAN", "program": "dft", "energy_above_hull_meV_per_atom": 0, "band_gap_eV": 2.44, "band_gap_with_spin_orbit_eV": 2.39, "magnetic_order": "none"}, "run_times": {"this_property": ["HSE06 single point with band energies, 2 runs (16 atoms): 18 s (3×3×3 k-mesh, bands at 1 k-point) and 27 s (36 k-points, bands at 7 k-points) on 32 vCPUs (Intel Xeon).", "HSE06+SOC single point with band energies (16 atoms, 3×3×3 k-mesh, bands at 1 k-point): 8.6 min on 32 vCPUs (Intel Xeon).", "Together these used 5.0 vCPU-hours."]}}